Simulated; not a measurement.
{"formula": "La2MgO4", "space_group": "Cmce", "property": "quasiparticle band gap", "method": {"name": "G₀W₀ from r²SCAN with the DFT code's correction for the incomplete basis and the self-energy's off-diagonal terms, without phonons or spin–orbit coupling, but for the values that name the coupling", "program": "The DFT code, with the basis correction and the off-diagonal terms from", "known_error": "In our tests on 3 compounds of La or Th, G₀W₀ from r²SCAN with the basis correction and the off-diagonal terms missed 3 measured band gaps by 0.4 eV on average (by 7% in the median) and by 0.6 at worst, and was always too wide. Spin–orbit coupling was included in those tests."}, "notes": ["For the gap with spin–orbit coupling, each band edge is moved as the coupling moves it in r²SCAN.", "Excitons absorb light below this gap: by some tens of meV in a covalent semiconductor, by up to several tenths of an eV in an oxide, and by 1 to 4 eV where molecular ions or separate groups, such as NO₂⁻ or VO₄³⁻, hold them.", "Coordinates of k are in the reciprocal axes of the conventional cell."], "caution": "Some of these results are doubtful; see the notes after them.", "structure": {"cell": {"a": 5.51, "b": 12.469, "c": 5.601}, "sites": [["La", "8f", 0, 0.1375, 0.4891], ["Mg", "4a", 0, 0, 0], ["O", "8e", 0.25, 0.4861, 0.25], ["O", "8f", 0, 0.1776, 0.0559]], "relaxed_in": "r²SCAN", "starting_structure": "a calculated one from the Alexandria database"}, "values": {"band_gap_eV": 5.17, "gap_type": "direct, or nearly so", "valence_top_at": "zone-boundary point k = (0, 1, 0)", "conduction_bottom_at": "zone-boundary point k = (0, 1, 0)", "least_direct_gap_eV": 5.17, "numerical_error_eV": 0.26, "quasiparticle_weight_at_valence_top": 0.77, "quasiparticle_weight_at_conduction_bottom": 0.82, "gap_between_the_same_states_in_r²SCAN_eV": 3.63, "gap_between_the_same_states_with_bare_exchange_eV": 13.9, "band_gap_with_spin_orbit_eV": 5.16, "least_direct_gap_with_spin_orbit_eV": 5.16}, "ground_state": {"method": "r²SCAN", "program": "dft", "energy_above_hull_meV_per_atom": 35, "band_gap_eV": 3.63, "magnetic_order": "none"}, "notes_on_the_results": {"notes": ["Other k-points, in another valley or along a flat band, lie so near an edge in energy that whether the gap is direct is too close to tell. Taken at face value, the valence band is 0.02 eV lower at a point near k = (0, 0.5, 0) than at the zone-boundary point k = (0, 1, 0).", "On 36 k-points, with the screening and the empty bands cut off at 100 eV, G₀W₀'s gap is an unconverged 4.97 eV between the two states that form the edges with the basis correction, but before the bands mix. Extrapolating the mesh, from 24 and 36 points, changes that by 0.00 eV. The DFT code's own correction for the incomplete basis, taken from two further runs on that finer mesh, one without it and one with it and with the program's own choice of bands and screening cutoff, changes it by +0.40 eV. The self-energy's off-diagonal terms, which let the bands mix, are from one more run on that mesh, with more bands, and change the gap by −0.19 eV. The numerical error is about ±0.26 eV, mostly from the basis. The basis's share of that error isn't measured for this crystal, but is taken as 40% of the correction, and at least 0.25 eV. That of the mixing is taken as 1% of the gap.", "r²SCAN can mix the empty f levels of La with the d levels, which the off-diagonal terms can undo.", "The weights Z, the gaps between the same states and any remark on the bands' order are for the states before they mix.", "The compact f levels of La converge very slowly with the basis in GW, so where they form a band edge, the gap rests on the DFT code's correction for that basis, and may be off by a few tenths of an eV.", "Spin–orbit coupling changes r²SCAN's gap by under 0.02 eV.", "The quasiparticle equation is linearised, but for the off-diagonal terms' effect, which is the difference between its roots with and without them. The weights Z are from the runs without the basis correction.", "The DFT code gives the quasiparticle levels and their correction for the basis, and our own scripts extrapolate them in k-points and interpolate them onto a denser mesh of k-points."]}, "run_times": {"this_property": ["G₀W₀@r²SCAN quasiparticle energies with their ground state (14 atoms, 24 k-points, 493 bands, 100 eV screening cutoff): 46 s on 4 vCPUs (AMD EPYC).", "G₀W₀@r²SCAN quasiparticle energies with their ground state (14 atoms, 36 k-points, 493 bands, 100 eV screening cutoff): 23 s on 16 vCPUs (AMD EPYC).", "r²SCAN single point with band energies (14 atoms, 48 k-points, bands at 13 k-points): 9 s on 4 vCPUs (Intel Xeon 6975P-C).", "G₀W₀@r²SCAN quasiparticle energies without the basis correction, with their ground state (14 atoms, 36 k-points, 493 bands, 100 eV screening cutoff): 65 s on 4 vCPUs (Intel Xeon).", "G₀W₀@r²SCAN quasiparticle energies with the basis correction, with their ground state (14 atoms, 36 k-points, 368 bands, 101 eV screening cutoff): 70 s on 4 vCPUs (Intel Xeon).", "G₀W₀@r²SCAN quasiparticle energies with the basis correction and off-diagonal terms, with their ground state (14 atoms, 36 k-points, 468 bands, 101 eV screening cutoff): 6.8 min on 4 vCPUs (Intel Xeon).", "r²SCAN+SOC single point with band energies (14 atoms, 48 k-points, with a search for the band edges over many further k-points): 3 s on one H100 GPU.", "Together these used 46 vCPU-minutes and 3 s of an H100."]}}